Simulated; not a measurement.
{"property": "hyperfine couplings of a paramagnetic defect, as ESR and ENDOR would see them", "host": "α-quartz SiO₂", "formula": "SiO2", "defect": "C on a site of O", "symbol": "C_O", "charge": -1, "spin_S": "1/2", "method": "Every coupling is calculated by DFT, and not measured, in the plane-wave PAW program VASP 6.6.1 (a patched build), with the tensors as in Szász, Hornos, Marsman and Gali (Phys. Rev. B 88, 075202). Each is under its method's name: the screened hybrid HSE06; DD-PBE0, an unscreened hybrid with a share of 1/ε∞ = 0.417 of exact exchange (with ε∞ from r²SCAN in our DFT code); the meta-GGA r²SCAN; or the GGA PBEsol. With less exact exchange a trapped carrier tends to spread further. The cell has 144 sites, on r²SCAN's lattice from our DFT code, with the Γ point alone, a cutoff of 400 eV and the PAW files C, O and Si_GW. The starting structure and the spin came from an earlier search over sites, shapes and spins, in r²SCAN and HSE06 in our DFT code. HSE06 relaxed it at that spin, aiming at forces under 0.05 eV/Å. Each method was then made self-consistent at that one structure and spin, from HSE06's orbitals. The contact term includes VASP's perturbative term for the core's polarisation at C and O, which VASP finds with a GGA's potential in every method. It leaves out the frozen core's polarisation at Si. The calculation is scalar-relativistic, with no spin–orbit coupling, and so has no g shift and no orbital term. It has no vibrations either. Nuclear spins, moments and abundances are from EasySpin's table, after Stone (IAEA INDC(NDS)-0658 and 0650).", "lab_check": "For nuclei other than transition-metal guests' own, the method passed its check against 73 measured couplings of 45 centres: HSE06's median error in a coupling's size was 7%, with 65 within 30%. DD-PBE0's was 7%, r²SCAN's 10% and PBEsol's 19%. HSE06's median error in 16 measured quadrupole couplings' sizes was 8%, and 58 of 71 centres had the point group of their source's model. Signs weren't checked, and many of the measured values were read from abstracts or from others' tables. Another 8 measured centres have no finished calculation.", "known_error": "In tests in HSE06 on a few centres, the largest coupling of the atom with the most spin changed by up to 7% in a cell twice as large (5 centres, in SiC, AlN, Si₃N₄ and HfO₂), by up to 3% with a higher cutoff and finer grids (9 centres), and by under 1% when relaxed further (10). In the first two of those tests, weaker couplings changed by up to 11% and 6%. All of those were at the Γ point. For five more centres in smaller cells of InGaZnO₄, In₂O₃ and ZnO, three of them at a mean-value point, the higher cutoff and finer grids changed none by over 4%. In narrower gaps the spin reaches further, and the errors are larger: for Se⁺ in Si, in PBEsol, 512 sites on a mesh changed the nearest Si's coupling by about 20%, and a weaker one by over a factor of two. Each PAW file was tested on a few small radicals or free ions, against all-electron X2C in PySCF in the same functional, with the coupling's operator by our own code. Each isotope below has VASP's error in a for the worst test with s-like spin, and for the worst with pure p or d spin, whose a comes from polarisation alone, where there was such a test. Those errors are percentages of the all-electron HSE06 value, and a positive one lies on the side away from zero. With p or d spin, much of r²SCAN's and PBEsol's difference from HSE06 in a is this error in the core's treatment, so b and the atoms' spins compare the functionals more fairly. The field gradients weren't tested in that way. Quadrupole couplings of B, Zn, Ga, Ge and In may be somewhat off. Searching 61 defects again, with three times the random moves, found a lower state at 7 of their 183 stable charges (4%).", "definitions": "Couplings are for H = S·A·I, with the state's whole spin S, and include the sign of the isotope's magnetic moment. The isotropic part a is the contact term. The axial part b is half of the dipolar principal value of largest size, so an axial tensor has a + 2b along its axis and a − b across it. At g = 2, 28.0 MHz splits a line by 1 mT. Vzz is the electric field gradient's principal value of largest size, and η is |Vxx − Vyy|/|Vzz|. In the methods other than HSE06, b and Vzz are from the principal values whose axes lie nearest to HSE06's. An atom's spin is the net spin, in electrons, of all the space that is nearer to it than to any other atom, so a vacancy's is shared among its neighbours. The parts by angular momentum are those within its PAW sphere, which misses much of a diffuse orbital and can take in some of a neighbour's. Places are in Å from the defect's middle. They and the axes are in the Cartesian frame of the primitive cell below. A small v is a vacancy.", "structure_in_HSE06": {"in_words": "One C lies 0.33 Å from a 2-fold site of O, with 2 Si at 1.74 Å.", "atoms_as_element_x_y_z_spin": ["C 0.00 0.00 0.00 0.80", "Si -1.63 0.39 0.46 0.04", "Si 0.89 0.69 -1.34 0.04"]}, "spin_on_all_atoms_by_element": {"HSE06": {"C": 0.8, "O": 0.11, "Si": 0.09}, "DD-PBE0": {"C": 0.81, "O": 0.11, "Si": 0.08}, "r²SCAN": {"C": 0.8, "O": 0.12, "Si": 0.08}, "PBEsol": {"C": 0.77, "O": 0.14, "Si": 0.09}}, "isotopes": {"¹³C": {"I": "1/2", "γ/2π_MHz/T": 10.708, "natural_abundance_percent": 1.07, "tests_on_radicals": {"with s-like spin": {"all_electron_a_in_HSE06_MHz": 288, "VASP's_error_percent": {"HSE06": 1, "r²SCAN": 9, "PBEsol": 5}}, "with pure p spin": {"all_electron_a_in_HSE06_MHz": 83.2, "VASP's_error_percent": {"HSE06": 5, "r²SCAN": 40, "PBEsol": 19}}, "VASP's_error_in_b_in_HSE06_percent": 3}}, "²⁹Si": {"I": "1/2", "γ/2π_MHz/T": -8.465, "natural_abundance_percent": 4.6832, "tests_on_radicals": {"with s-like spin": {"all_electron_a_in_HSE06_MHz": -416, "VASP's_error_percent": {"HSE06": 1, "r²SCAN": -5, "PBEsol": 2}}, "with pure p spin": {"all_electron_a_in_HSE06_MHz": -145, "VASP's_error_percent": {"HSE06": 3, "r²SCAN": -15, "PBEsol": 8}}, "VASP's_error_in_b_in_HSE06_percent": -1}}, "¹⁷O": {"I": "5/2", "γ/2π_MHz/T": -5.774, "Q_barn": -0.0256, "natural_abundance_percent": 0.038, "tests_on_radicals": {"with s-like spin": {"all_electron_a_in_HSE06_MHz": -275, "VASP's_error_percent": {"HSE06": 3, "r²SCAN": 15, "PBEsol": 6}}, "with pure p spin": {"all_electron_a_in_HSE06_MHz": -58.8, "VASP's_error_percent": {"HSE06": 5, "r²SCAN": 69, "PBEsol": 19}}, "VASP's_error_in_b_in_HSE06_percent": 2}}}, "about_the_shells": "No symmetry was imposed on the runs. The approximate point group has those of the crystal's operations that keep the nearby atoms within 0.07 Å (0.2 Å in a flexible network, if its bonds match), and the main spins and their couplings within 15%, in HSE06 or on a mesh if one was run. Spins and tensors are averaged over it, since the supercell and its k-point often have less symmetry than the defect. Where they split like nuclei by more than that, the group found is too low. A shell is the nuclei of one element that lie about as far from the defect's middle and whose principal values match within about 5% of the largest, by symmetry or by chance. Its values are their mean, and its place, neighbours and axis are those of one of them. Only the defect's own atoms, those with the most spin and the most strongly coupled are given, and none that lies nearly as close to the defect's image in the next cell. The values are for one frozen structure, whose spin can be gathered on fewer atoms than ESR finds. A real centre that hops or tunnels between like distortions shows their average, and one on another of the host's sites may differ.", "approximate_point_group": "C1", "shells": [{"nucleus": "¹³C", "count": 1, "role": "the defect's own and the one with the most spin in HSE06", "place_Å": "0.00 0.00 0.00", "neighbours": "2 Si at 1.74 Å", "spin_on_each_atom": {"HSE06": 0.8, "DD-PBE0": 0.811, "r²SCAN": 0.801, "PBEsol": 0.774}, "spin_in_its_sphere_in_HSE06": {"s": 0.019, "p": 0.355}, "isotropic_a_MHz": {"HSE06": 48.6, "DD-PBE0": 52.6, "r²SCAN": 105, "PBEsol": 44.0}, "core's_part_of_a_in_HSE06_MHz": -71.2, "axial_b_MHz": {"HSE06": 63.8, "DD-PBE0": 63.6, "r²SCAN": 65.0, "PBEsol": 61.4}, "principal_values_in_HSE06_MHz": [176, -16.2, -14.1], "axis_of_b_in_HSE06": "0.30 0.76 0.58"}, {"nucleus": "²⁹Si", "count": 1, "place_Å": "-1.63 0.39 0.46", "from_the_nearest_atom_with_the_most_spin_Å": 1.74, "neighbours": "3 O at 1.64 to 1.65 Å and 1 C at 1.74 Å", "spin_on_each_atom": {"HSE06": 0.042, "DD-PBE0": 0.041, "r²SCAN": 0.038, "PBEsol": 0.043}, "spin_in_its_sphere_in_HSE06": {"s": -0.005, "p": 0.003, "d": 0.015}, "isotropic_a_MHz": {"HSE06": 48.2, "DD-PBE0": 51.8, "r²SCAN": 50.1, "PBEsol": 43.9}, "axial_b_MHz": {"HSE06": -3.68, "DD-PBE0": -3.62, "r²SCAN": -3.71, "PBEsol": -3.73}, "principal_values_in_HSE06_MHz": [53.0, 50.7, 40.8], "axis_of_b_in_HSE06": "0.38 0.76 0.54"}, {"nucleus": "²⁹Si", "count": 1, "place_Å": "0.89 0.69 -1.34", "from_the_nearest_atom_with_the_most_spin_Å": 1.74, "neighbours": "3 O at 1.65 to 1.66 Å and 1 C at 1.74 Å", "spin_on_each_atom": {"HSE06": 0.042, "DD-PBE0": 0.041, "r²SCAN": 0.038, "PBEsol": 0.043}, "spin_in_its_sphere_in_HSE06": {"s": -0.005, "p": 0.003, "d": 0.015}, "isotropic_a_MHz": {"HSE06": 45.7, "DD-PBE0": 49.1, "r²SCAN": 47.2, "PBEsol": 42.3}, "axial_b_MHz": {"HSE06": -3.8, "DD-PBE0": -3.75, "r²SCAN": -3.83, "PBEsol": -3.83}, "principal_values_in_HSE06_MHz": [50.4, 48.5, 38.1], "axis_of_b_in_HSE06": "0.21 0.76 0.61"}, {"nucleus": "¹⁷O", "count": 1, "place_Å": "0.95 -0.34 -2.63", "from_the_nearest_atom_with_the_most_spin_Å": 2.82, "neighbours": "2 Si at 1.59 to 1.65 Å", "spin_on_each_atom": {"HSE06": 0.023, "DD-PBE0": 0.022, "r²SCAN": 0.025, "PBEsol": 0.028}, "spin_in_its_sphere_in_HSE06": {"s": 0.002, "p": 0.015}, "isotropic_a_MHz": {"HSE06": -15.6, "DD-PBE0": -15.9, "r²SCAN": -17.3, "PBEsol": -14.9}, "core's_part_of_a_in_HSE06_MHz": 2.39, "axial_b_MHz": {"HSE06": -3.49, "DD-PBE0": -3.25, "r²SCAN": -3.96, "PBEsol": -4.07}, "principal_values_in_HSE06_MHz": [-22.6, -12.2, -12.0], "axis_of_b_in_HSE06": "-0.54 -0.23 0.81", "quadrupole_coupling_eQVzz/h_MHz": {"HSE06": -5.04, "DD-PBE0": -5.14, "r²SCAN": -4.78, "PBEsol": -4.75}, "η_in_HSE06": 0.29}, {"nucleus": "¹⁷O", "count": 1, "place_Å": "-1.68 1.54 1.66", "from_the_nearest_atom_with_the_most_spin_Å": 2.81, "neighbours": "2 Si at 1.60 to 1.65 Å", "spin_on_each_atom": {"HSE06": 0.029, "DD-PBE0": 0.027, "r²SCAN": 0.031, "PBEsol": 0.034}, "spin_in_its_sphere_in_HSE06": {"s": 0.001, "p": 0.021}, "isotropic_a_MHz": {"HSE06": -8.3, "DD-PBE0": -9.15, "r²SCAN": -9.31, "PBEsol": -6.89}, "core's_part_of_a_in_HSE06_MHz": 3.66, "axial_b_MHz": {"HSE06": -4.82, "DD-PBE0": -4.56, "r²SCAN": -5.37, "PBEsol": -5.45}, "principal_values_in_HSE06_MHz": [-17.9, -3.58, -3.38], "axis_of_b_in_HSE06": "0.81 -0.34 -0.49", "quadrupole_coupling_eQVzz/h_MHz": {"HSE06": -5.01, "DD-PBE0": -5.11, "r²SCAN": -4.74, "PBEsol": -4.72}, "η_in_HSE06": 0.33}, {"nucleus": "¹⁷O", "count": 1, "place_Å": "2.45 0.97 -0.87", "from_the_nearest_atom_with_the_most_spin_Å": 2.77, "neighbours": "2 Si at 1.61 to 1.66 Å", "spin_on_each_atom": {"HSE06": 0.015, "DD-PBE0": 0.013, "r²SCAN": 0.016, "PBEsol": 0.018}, "spin_in_its_sphere_in_HSE06": {"p": 0.011}, "isotropic_a_MHz": {"HSE06": -3.12, "DD-PBE0": -3.47, "r²SCAN": -3.39, "PBEsol": -2.36}, "core's_part_of_a_in_HSE06_MHz": 1.86, "axial_b_MHz": {"HSE06": -2.77, "DD-PBE0": -2.59, "r²SCAN": -3.17, "PBEsol": -3.19}, "principal_values_in_HSE06_MHz": [-8.66, -0.53, -0.18], "axis_of_b_in_HSE06": "0.75 -0.21 -0.63", "quadrupole_coupling_eQVzz/h_MHz": {"HSE06": -4.8, "DD-PBE0": -4.9, "r²SCAN": -4.55, "PBEsol": -4.52}, "η_in_HSE06": 0.22}, {"nucleus": "¹⁷O", "count": 1, "place_Å": "-2.43 -0.91 1.06", "from_the_nearest_atom_with_the_most_spin_Å": 2.81, "neighbours": "2 Si at 1.59 to 1.64 Å", "spin_on_each_atom": {"HSE06": 0.007, "DD-PBE0": 0.006, "r²SCAN": 0.007, "PBEsol": 0.008}, "spin_in_its_sphere_in_HSE06": {"s": 0.001, "p": 0.004}, "isotropic_a_MHz": {"HSE06": -5.89, "DD-PBE0": -5.59, "r²SCAN": -6.03, "PBEsol": -6.2}, "core's_part_of_a_in_HSE06_MHz": 0.53, "axial_b_MHz": {"HSE06": -1.17, "DD-PBE0": -1.11, "r²SCAN": -1.34, "PBEsol": -1.32}, "principal_values_in_HSE06_MHz": [-8.24, -4.93, -4.51], "axis_of_b_in_HSE06": "-0.65 0.19 0.74", "quadrupole_coupling_eQVzz/h_MHz": {"HSE06": -5.23, "DD-PBE0": -5.32, "r²SCAN": -4.98, "PBEsol": -4.94}, "η_in_HSE06": 0.3}, {"nucleus": "¹⁷O", "count": 1, "place_Å": "0.24 3.31 1.10", "from_the_nearest_atom_with_the_most_spin_Å": 3.49, "neighbours": "2 Si at 1.60 to 1.62 Å", "spin_on_each_atom": {"HSE06": 0.01, "DD-PBE0": 0.01, "r²SCAN": 0.01, "PBEsol": 0.011}, "spin_in_its_sphere_in_HSE06": {"p": 0.002}, "isotropic_a_MHz": {"HSE06": -3.59, "DD-PBE0": -3.5, "r²SCAN": -4.36, "PBEsol": -3.74}, "core's_part_of_a_in_HSE06_MHz": 0.36, "axial_b_MHz": {"HSE06": -0.75, "DD-PBE0": -0.73, "r²SCAN": -0.86, "PBEsol": -0.73}, "principal_values_in_HSE06_MHz": [-5.08, -2.86, -2.82], "axis_of_b_in_HSE06": "-0.10 0.90 0.42", "quadrupole_coupling_eQVzz/h_MHz": {"HSE06": -5.57, "DD-PBE0": -5.66, "r²SCAN": -5.33, "PBEsol": -5.29}, "η_in_HSE06": 0.16}], "agreement_between_methods": {"about": "Each is against HSE06. The overlap is 1 − Σ|s − s′|/Σ(|s| + |s′|) over all atoms, and is 1 where their spins are the same. The counts and the mean are over the shells above that have a principal value of 5 MHz or more in HSE06, and the mean is of the changes' sizes, in the principal value whose axis lies nearest to that of HSE06's largest.", "DD-PBE0": {"overlap_of_the_atoms'_spins": 0.99, "shells_with_the_same_sign_of_a": "8 of 8", "same_strongest_shell": true, "mean_change_in_the_largest_principal_value_percent": 3}, "r²SCAN": {"overlap_of_the_atoms'_spins": 0.99, "shells_with_the_same_sign_of_a": "8 of 8", "same_strongest_shell": true, "mean_change_in_the_largest_principal_value_percent": 13}, "PBEsol": {"overlap_of_the_atoms'_spins": 0.97, "shells_with_the_same_sign_of_a": "8 of 8", "same_strongest_shell": true, "mean_change_in_the_largest_principal_value_percent": 4}}, "host_crystal": {"space_group": "P3_221", "primitive_cell_Å": ["4.9192 0.0000 0.0000", "-2.4596 4.2602 0.0000", "0.0000 0.0000 5.4160"], "supercell_matrix": [[-2, 1, 0], [-2, -3, 0], [2, 1, 2]], "nearest_image_Å": 13}, "run_times": ["a rough start in PBEsol or PBEsol+U, an HSE06 relaxation, and the couplings in HSE06 and then in the three other methods, in VASP (144 atoms): 2,908 s on 16 vCPUs (Intel Xeon)."]}